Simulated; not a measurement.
{"material": "amorphous Ta₁O₁.₈₂N₀.₄₅ on 4H-SiC", "family": "amorphous insulators on GaN and silicon carbide", "design": {"channel": "4H-SiC", "host": "Ta", "guest": null, "share": 0.2, "nitrogen": 0.2}, "what": "one cell of amorphous Ta₁O₁.₈₂N₀.₄₅", "formula": "Ta30N14O54", "method": "Quenched from the melt with the learned potential PET-MAD, which also gave the vibrations, and relaxed with its cell in r²SCAN (our DFT code). The gap with vibrations is from one snapshot, so its difference from the gap at rest is noisy. A gap is at Γ. It passes over one filled level for every 20 anions, and up to as many empty ones that are spread over fewer than ten atoms. The optical permittivity is from r²SCAN in VASP.", "check_against_measurements": {"summary": "Barriers for holes were compared with 18 photoemission values from three groups, mostly of simple oxides on GaN. A change of insulator within one group's values was 0.63 eV off, against 1.03 eV for predicting no change, but among the metal oxides alone it was hardly better than predicting no change. Barriers for electrons failed the same check (1.6 eV off, no better than no change), and oxynitrides, the interface's own dipole and the other properties are unchecked.", "properties": {"barrier for holes": {"bar": "missed, with an error in a change of 0.63 eV, where 0.5 was allowed and predicting no change gives 1.03", "least_change_taken_as_resolved": "0.65 eV"}}, "failed": {"barrier for electrons": "an error in a change of 1.63 eV, against a bar of 0.50 and 1.60 for predicting no change"}}, "known_limit": "Against 12 measured cases on GaN and SiC, ten of this method's conduction edges were within about 0.8 eV, as often high as low. MgO's was about 3 eV too low, and that of an oxide of Al and Ti 1.5 eV too high. So a change in the barrier for electrons between insulators was no better than predicting none.", "caveats": ["By our own rule, a cell is partly crystallised if its cations' strongest Bragg peak is over half a perfect crystal's. Glassy ones have 0.15 to 0.4 of it, and some lie between.", "The hybrid's gaps of these glasses can miss those of real films by about 2 eV either way. Silica's is 9.9 eV against a measured 8.9 (Afanas'ev and Stesmans, 2000), and MgO's barriers on GaN are 2.3 eV for holes and 0.1 for electrons, against a measured 1.2 and 2.8 (Supardan and colleagues, 2019)."], "quench_ps": 13.8, "partly_crystallised": false, "density_g_cm3": 7.494, "optical_permittivity_zz": 4.551, "gap_ev": {"r2scan": 3.19, "hse06": 4.042, "dielectric_dependent_pbe0": 4.55, "dielectric_dependent_pbe0_with_vibrations": 4.373}, "cations": {"Ta": {"anions_around": 5.7, "median_bond_angstrom": 1.982}}, "largest_force_left_ev_angstrom": 0.042, "structure_from_learned_potential": {"lattice_angstrom": [[11.306, 0.0, 0.0], [0.0, 11.306, 0.0], [0.0, 0.0, 11.306]], "sites_fractional": [["Ta", 0.6511, 0.3296, 0.6654], ["Ta", 0.9929, 0.8793, 0.7514], ["Ta", 0.104, 0.6152, 0.1086], ["Ta", 0.5415, 0.8776, 0.8345], ["Ta", 0.5899, 0.6168, 0.0023], ["O", 0.4604, 0.0386, 0.7969], ["N", 0.1349, 0.7952, 0.7117], ["Ta", 0.2252, 0.002, 0.4539], ["O", 0.7632, 0.6248, 0.6154], ["O", 0.3111, 0.4187, 0.5783], ["N", 0.2462, 0.5143, 0.168], ["N", 0.6856, 0.5884, 0.1649], ["O", 0.6558, 0.7005, 0.4079], ["Ta", 0.2291, 0.2839, 0.5308], ["O", 0.764, 0.8953, 0.0617], ["O", 0.3839, 0.8415, 0.7637], ["O", 0.7366, 0.137, 0.9936], ["O", 0.2009, 0.3816, 0.3855], ["O", 0.6234, 0.5318, 0.8553], ["N", 0.0797, 0.5653, 0.4644], ["O", 0.6457, 0.8986, 0.5546], ["O", 0.9659, 0.7312, 0.5519], ["Ta", 0.7906, 0.595, 0.8069], ["N", 0.1027, 0.0395, 0.7205], ["Ta", 0.9565, 0.3767, 0.7504], ["O", 0.977, 0.5214, 0.6661], ["Ta", 0.73, 0.0165, 0.6321], ["Ta", 0.5746, 0.6654, 0.2655], ["O", 0.2309, 0.9141, 0.8958], ["O", 0.3921, 0.2994, 0.2137], ["O", 0.3068, 0.1711, 0.4102], ["O", 0.8298, 0.3401, 0.0973], ["N", 0.5085, 0.4044, 0.7031], ["O", 0.5856, 0.8347, 0.222], ["N", 0.5015, 0.4556, 0.0317], ["Ta", 0.2048, 0.5471, 0.3502], ["Ta", 0.1405, 0.7111, 0.5488], ["O", 0.9768, 0.7266, 0.0665], ["O", 0.7798, 0.4265, 0.7067], ["O", 0.2324, 0.1329, 0.8887], ["Ta", 0.6295, 0.9714, 0.139], ["O", 0.4955, 0.0696, 0.2003], ["O", 0.9878, 0.9287, 0.9151], ["O", 0.8122, 0.1353, 0.5154], ["Ta", 0.8658, 0.7971, 0.973], ["Ta", 0.8508, 0.1776, 0.1238], ["Ta", 0.4965, 0.3715, 0.8848], ["Ta", 0.9965, 0.1215, 0.6272], ["O", 0.7372, 0.0751, 0.2126], ["N", 0.6857, 0.9771, 0.7954], ["Ta", 0.631, 0.7219, 0.5756], ["O", 0.3009, 0.9782, 0.3112], ["O", 0.464, 0.6481, 0.1324], ["O", 0.0689, 0.3397, 0.8705], ["O", 0.389, 0.6148, 0.8247], ["O", 0.9822, 0.5065, 0.1369], ["Ta", 0.3966, 0.5383, 0.6696], ["Ta", 0.618, 0.1275, 0.8752], ["O", 0.1155, 0.6729, 0.2595], ["N", 0.8945, 0.9711, 0.6416], ["O", 0.6602, 0.3132, 0.5012], ["O", 0.8993, 0.2128, 0.2856], ["O", 0.1437, 0.8577, 0.4617], ["O", 0.3167, 0.9696, 0.5853], ["Ta", 0.809, 0.2755, 0.416], ["O", 0.6547, 0.2979, 0.8489], ["Ta", 0.2101, 0.2696, 0.7974], ["O", 0.8665, 0.5643, 0.3451], ["O", 0.2415, 0.1109, 0.1196], ["N", 0.4898, 0.637, 0.5788], ["O", 0.1842, 0.669, 0.9585], ["O", 0.8901, 0.2197, 0.7271], ["N", 0.2946, 0.1845, 0.6678], ["N", 0.093, 0.2981, 0.6458], ["O", 0.1321, 0.8985, 0.1208], ["O", 0.5304, 0.7699, 0.9614], ["O", 0.474, 0.5301, 0.3172], ["Ta", 0.8203, 0.4842, 0.2025], ["Ta", 0.9184, 0.5713, 0.5102], ["Ta", 0.3506, 0.1341, 0.2391], ["O", 0.5568, 0.9905, 0.9845], ["N", 0.885, 0.75, 0.8012], ["O", 0.6218, 0.759, 0.7461], ["O", 0.4786, 0.2152, 0.9384], ["O", 0.9907, 0.1133, 0.0637], ["N", 0.7538, 0.6662, 0.9656], ["O", 0.2372, 0.621, 0.6742], ["Ta", 0.4065, 0.4636, 0.1758], ["Ta", 0.1329, 0.0102, 0.0177], ["O", 0.7363, 0.378, 0.2987], ["Ta", 0.2574, 0.732, 0.8221], ["O", 0.8981, 0.4928, 0.8759], ["Ta", 0.2937, 0.0191, 0.7524], ["O", 0.9004, 0.3836, 0.4925], ["O", 0.2804, 0.6597, 0.4432], ["O", 0.0993, 0.1197, 0.4831], ["O", 0.6348, 0.1585, 0.6854], ["O", 0.3245, 0.3793, 0.8467]]}, "structure_after_r2scan": {"lattice_angstrom": [[11.15, -0.087, 0.133], [-0.087, 11.375, -0.162], [0.133, -0.162, 11.34]], "sites_fractional": [["Ta", 0.6386, 0.325, 0.6718], ["Ta", 0.9911, 0.8643, 0.7384], ["Ta", 0.1004, 0.6116, 0.1146], ["Ta", 0.5452, 0.8745, 0.8355], ["Ta", 0.5986, 0.6109, 0.9924], ["O", 0.4552, 0.0237, 0.7943], ["N", 0.1633, 0.8287, 0.7161], ["Ta", 0.2387, 0.0179, 0.462], ["O", 0.7709, 0.6236, 0.6061], ["O", 0.3028, 0.4419, 0.563], ["N", 0.2412, 0.5069, 0.1565], ["N", 0.6755, 0.5874, 0.1736], ["O", 0.6342, 0.7049, 0.4028], ["Ta", 0.2231, 0.2977, 0.5199], ["O", 0.7674, 0.8955, 0.0515], ["O", 0.3887, 0.824, 0.7701], ["O", 0.7244, 0.1368, 0.0027], ["O", 0.2067, 0.3991, 0.3713], ["O", 0.6325, 0.5513, 0.8352], ["N", 0.0984, 0.5834, 0.4703], ["O", 0.6572, 0.8956, 0.5515], ["O", 0.984, 0.7402, 0.5846], ["Ta", 0.8055, 0.5821, 0.8036], ["N", 0.1172, 0.0579, 0.7083], ["Ta", 0.9524, 0.3627, 0.7521], ["O", 0.9645, 0.5219, 0.677], ["Ta", 0.7326, 0.0179, 0.6308], ["Ta", 0.5582, 0.6775, 0.2588], ["O", 0.2376, 0.8968, 0.9157], ["O", 0.3955, 0.3024, 0.2024], ["O", 0.3054, 0.1865, 0.3981], ["O", 0.8178, 0.3437, 0.1076], ["N", 0.4901, 0.3957, 0.7145], ["O", 0.5835, 0.8391, 0.2118], ["N", 0.502, 0.4526, 0.0152], ["Ta", 0.2321, 0.5606, 0.3491], ["Ta", 0.1629, 0.7318, 0.5509], ["O", 0.9801, 0.7311, 0.082], ["O", 0.775, 0.4162, 0.7064], ["O", 0.2394, 0.111, 0.8775], ["Ta", 0.6339, 0.9764, 0.1331], ["O", 0.5045, 0.0773, 0.1975], ["O", 0.996, 0.9207, 0.9052], ["O", 0.8228, 0.1375, 0.5151], ["Ta", 0.8751, 0.7905, 0.978], ["Ta", 0.8488, 0.1832, 0.1252], ["Ta", 0.4654, 0.3485, 0.8877], ["Ta", 0.9957, 0.1213, 0.6192], ["O", 0.7458, 0.0727, 0.2147], ["N", 0.6881, 0.9806, 0.7941], ["Ta", 0.6376, 0.7162, 0.5735], ["O", 0.3126, 0.986, 0.3171], ["O", 0.4599, 0.6416, 0.1202], ["O", 0.0581, 0.3111, 0.8662], ["O", 0.379, 0.6038, 0.8343], ["O", 0.9741, 0.5077, 0.1452], ["Ta", 0.3935, 0.5338, 0.6733], ["Ta", 0.6123, 0.1243, 0.877], ["O", 0.1355, 0.6743, 0.2619], ["N", 0.8987, 0.9703, 0.6435], ["O", 0.6568, 0.3042, 0.5081], ["O", 0.8992, 0.2235, 0.2848], ["O", 0.1433, 0.8802, 0.4711], ["O", 0.3308, 0.9752, 0.5888], ["Ta", 0.8102, 0.2806, 0.4209], ["O", 0.6381, 0.2942, 0.8512], ["Ta", 0.1962, 0.2398, 0.7779], ["O", 0.8673, 0.5719, 0.3577], ["O", 0.245, 0.108, 0.1162], ["N", 0.4997, 0.6221, 0.586], ["O", 0.1694, 0.6563, 0.9589], ["O", 0.8819, 0.2085, 0.729], ["N", 0.3028, 0.2179, 0.6413], ["N", 0.0817, 0.2998, 0.6367], ["O", 0.1122, 0.9122, 0.1333], ["O", 0.5444, 0.7617, 0.9563], ["O", 0.4271, 0.5495, 0.3139], ["Ta", 0.8123, 0.4895, 0.2155], ["Ta", 0.9349, 0.5756, 0.5171], ["Ta", 0.3543, 0.139, 0.2333], ["O", 0.5537, 0.9843, 0.9832], ["N", 0.8957, 0.7392, 0.8048], ["O", 0.6275, 0.7659, 0.7372], ["O", 0.4652, 0.1967, 0.9466], ["O", 0.9893, 0.118, 0.058], ["N", 0.7703, 0.6529, 0.9714], ["O", 0.234, 0.6308, 0.6803], ["Ta", 0.4011, 0.4646, 0.1622], ["Ta", 0.1289, 0.0095, 0.0216], ["O", 0.7313, 0.3838, 0.3143], ["Ta", 0.2562, 0.7223, 0.8324], ["O", 0.8974, 0.4749, 0.881], ["Ta", 0.2843, 0.9818, 0.7615], ["O", 0.905, 0.3937, 0.49], ["O", 0.2949, 0.6926, 0.4466], ["O", 0.1013, 0.1293, 0.4761], ["O", 0.6288, 0.1545, 0.6861], ["O", 0.2972, 0.3537, 0.859]]}, "run_times": ["r²SCAN and HSE06 on the channel's crystal in our DFT code (8 atoms): 8 s on 16 vCPUs (Intel Xeon).", "melt, quench and vibrations of the glass with PET-MAD, 6 runs (98 atoms): 875 to 1,927 s each on 4 vCPUs (AMD EPYC, Intel Xeon).", "r²SCAN relaxation of the glass in our DFT code, 6 runs (98 atoms): 231 to 606 s each on 16 vCPUs (AMD EPYC, Intel Xeon).", "levels of the glass in our DFT code, once with HSE06 and twice with dielectric-dependent PBE0, 6 runs (98 atoms): 158 to 317 s each on 16 vCPUs (AMD EPYC).", "melt and quench of the insulator on the channel with PET-MAD, 10 runs (274 atoms): 662 to 1,821 s each on 16 vCPUs (AMD EPYC, Intel Xeon).", "r²SCAN relaxation of the stack in our DFT code, 10 runs (370 atoms): 206 to 547 s each on 16 vCPUs (AMD EPYC, Intel Xeon)."]}